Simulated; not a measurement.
{"material": "amorphous SiO₂/largely crystalline HfO₂ with an oxide layer of 75% Mg and 25% Sc", "family": "dipole layers between amorphous silica and largely crystalline hafnia", "design": {"dopant": "Mg", "codopant": "Sc", "share": 25}, "added_cations_1e14_per_cm2": {"Mg": 5.44, "Sc": 1.81}, "method": "Learned potentials made this structure. NEP89 quenched the two films, and PET-MAD relaxed them, and then, with every mass set to 25 u, melted the middle of the stack at 5000 K, held it at 3200 K for 4.5 ps, cooled it to 1400 K in 9 ps and then to 100 K, and relaxed it. r²SCAN at 500 eV (PAW, Γ point, dipole correction) then relaxed it for up to 12 steps, towards 0.12 eV/Å. Atoms tagged 0 stayed where the potentials put them, and those tagged 2 moved as one body. The undoped stacks' and crystalline oxides' values were calculated beforehand in the DFT code, with the same PAW files. A threshold shift is the vacuum step of a blank, which is the same stack with a layer of HfO₂, less this stack's.", "check_against_measurements": "This method missed its check: for six elements, differences between mean shifts were 0.32 V off, where 0.25 was allowed and predicting no change gives 0.44. That supports a large change's direction, and not its size. The other quantities are unchecked. Measured with Sc alone, in other stacks: −0.05 V for a whole film of its oxide, with fixed charge taken out (Adachi et al., ECS Transactions 11(4), 157, 2007).", "limits": "There is no silicon channel, gate metal or fixed charge, and the layer was put at the interface by hand. The potentials have no explicit long-range electrostatics. PET-MAD's energies favour large dipoles more than r²SCAN's do, so it probably exaggerates differences between layers. The slab's free faces can set its gap. The melt's height is fixed by an assumed volume for each oxide, which the added thickness mostly repeats.", "note": "This is one small glass. Its step scatters from glass to glass by 0.6 to 1.2 V, depending on the layer, so only the mean of many is a prediction. A state's shares are as the DFT code divides it among the atoms, and another division would give other shares.", "zero_of_the_shifts": "The blank only adds HfO₂ to HfO₂, which should shift nothing, yet its vacuum step lies 0.26 ± 0.05 V from that of the stack with no layer, for an unknown cause. So the zero of these shifts is unsure by about that much, and those from the blank were mostly more negative than the measured ones.", "threshold_shift_of_all_cells_V": {"mean": -0.385, "standard_error": 0.079, "cells": 128, "mean_from_the_stack_with_no_layer": -0.121}, "r2SCAN": {"vacuum_step_hafnia_less_silica_eV": -1.821, "slab_gap_eV": 3.721, "highest_filled_state_shares": {"O": 0.95, "Si": 0.0, "Hf": 0.02, "Mg": 0.01, "Sc": 0.02}, "lowest_empty_state_shares": {"O": 0.4, "Si": 0.0, "Hf": 0.53, "Mg": 0.0, "Sc": 0.07}, "threshold_shift_V": -0.103, "largest_force_left_eV_per_angstrom": 0.859, "dopants": {"Mg": {"effective_coordination_number": 4.09, "oxygen_bond_angstrom": 2.007, "share_of_its_oxygens_on_Si": 0.63, "share_of_its_oxygens_on_Hf": 0.58}, "Sc": {"effective_coordination_number": 5.17, "oxygen_bond_angstrom": 2.112, "share_of_its_oxygens_on_Si": 0.42, "share_of_its_oxygens_on_Hf": 0.67}}, "Si_O_Si_bridges": 40, "oxygens_on_one_Si": 16, "O_O_bonds": 0}, "structure_from_the_learned_potentials": {"cell_angstrom": [10.5, 10.5, 28.0], "elements": "O O O O O Si O Si O O O O Si O Si O Si O Si O O O O Si O Si Si Si O Si O O O Si O Si Si O Si Si O O Si O O Si O Si O O O O O O O Si Si O O O O Si O O O O O O Si O O Si O O O O Hf O Hf Hf Hf Hf O O O O O O O Hf O O O O O O Hf O Hf Hf O O O O O O Hf O O O O Hf O Hf O O O Hf O Hf O O O O Hf O O O O O Hf Hf Hf O O Hf Hf O O Hf O Hf Hf Hf O Mg Sc O O Mg Mg O O Mg Mg O O O O Sc Mg", "tags": "11101000101010011001111111101001000111111101001000110011101000000100001011211122222121222121112122121111212211212121222222112212221211111211211211111111111111111", "positions_angstrom": [[5.004, 0.663, 10.786], [2.396, 7.768, 9.891], [7.089, 5.443, 12.648], [7.817, 4.798, 7.961], [1.188, 4.253, 12.173], [1.522, 1.25, 6.21], [5.402, 3.393, 7.704], [4.64, 0.647, 6.341], [2.242, 9.642, 11.831], [2.52, 8.545, 5.39], [4.26, 4.535, 9.776], [1.077, 5.396, 6.691], [4.793, 10.44, 9.369], [9.558, 6.74, 7.922], [8.636, 4.002, 6.804], [9.443, 0.954, 9.047], [2.735, 8.059, 11.453], [3.071, 0.876, 6.096], [10.462, 2.067, 8.563], [8.239, 9.335, 9.646], [3.698, 4.998, 12.328], [7.348, 6.947, 8.93], [5.694, 9.06, 9.415], [2.198, 5.405, 12.806], [8.15, 1.018, 11.323], [2.808, 9.446, 15.467], [7.051, 8.272, 9.752], [1.106, 8.886, 6.107], [9.164, 6.872, 12.753], [4.436, 5.568, 5.709], [0.708, 10.421, 5.647], [0.593, 2.85, 9.883], [4.964, 9.688, 5.707], [10.241, 6.297, 6.502], [1.336, 2.779, 5.604], [0.837, 10.416, 12.176], [4.236, 3.845, 11.272], [0.417, 9.769, 13.577], [7.106, 0.214, 14.241], [8.941, 0.114, 10.326], [6.956, 1.826, 13.99], [8.868, 5.545, 10.458], [2.011, 4.146, 6.237], [1.003, 1.519, 12.14], [1.316, 8.785, 7.734], [4.153, 4.334, 8.188], [3.018, 2.752, 11.112], [5.995, 3.208, 6.179], [0.04, 7.7, 5.724], [4.352, 5.691, 7.329], [1.896, 6.922, 12.264], [4.274, 8.237, 11.788], [7.597, 3.036, 6.074], [9.241, 5.176, 5.835], [3.179, 10.14, 9.306], [1.416, 2.866, 11.297], [8.088, 6.265, 11.74], [9.753, 3.099, 7.545], [1.668, 8.286, 15.729], [5.626, 4.54, 5.315], [3.855, 8.33, 7.629], [4.02, 8.399, 5.999], [4.667, 7.1, 5.263], [5.421, 1.825, 5.575], [1.115, 1.322, 7.755], [10.189, 9.887, 11.161], [2.792, 3.655, 7.59], [5.012, 0.698, 7.925], [2.661, 8.774, 8.651], [3.067, 4.83, 5.195], [5.59, 3.261, 11.862], [8.626, 5.834, 8.89], [6.496, 7.554, 14.545], [7.146, 2.281, 16.828], [2.154, 1.962, 22.804], [1.53, 2.944, 18.437], [3.886, 6.754, 18.413], [8.075, 4.476, 15.027], [7.404, 8.359, 22.377], [2.152, 5.773, 21.282], [0.404, 8.36, 22.38], [0.404, 3.109, 22.379], [7.404, 6.886, 20.989], [5.653, 3.332, 19.058], [0.403, 9.611, 20.795], [9.697, 7.671, 15.144], [0.404, 1.638, 20.989], [5.655, 7.214, 22.803], [0.404, 4.361, 20.797], [5.715, 8.454, 16.125], [9.152, 9.653, 22.75], [3.79, 9.034, 14.262], [3.726, 4.789, 17.442], [4.336, 6.985, 16.45], [9.153, 1.962, 22.803], [5.766, 6.295, 19.21], [3.904, 8.359, 22.38], [7.403, 1.636, 20.989], [5.168, 1.913, 15.648], [5.653, 5.773, 21.281], [5.218, 8.605, 18.464], [2.102, 0.483, 19.159], [5.764, 0.626, 19.188], [0.557, 6.658, 17.651], [2.153, 7.212, 22.805], [8.592, 10.113, 14.441], [5.653, 0.524, 21.279], [9.154, 7.212, 22.805], [9.065, 0.926, 19.211], [2.57, 8.305, 18.774], [3.902, 4.359, 20.798], [3.693, 3.348, 18.691], [7.403, 9.61, 20.793], [10.473, 9.934, 15.611], [3.902, 9.609, 20.796], [3.902, 9.686, 16.654], [2.151, 9.654, 22.753], [2.153, 0.524, 21.28], [0.404, 6.887, 20.99], [9.154, 0.524, 21.278], [5.653, 1.963, 22.804], [5.653, 4.405, 22.755], [0.075, 4.568, 16.314], [2.243, 5.606, 19.255], [7.403, 3.108, 22.38], [3.904, 1.637, 20.99], [6.275, 10.013, 12.992], [3.903, 6.885, 20.993], [7.401, 4.36, 20.796], [2.15, 4.404, 22.756], [8.951, 3.244, 16.254], [9.154, 5.773, 21.28], [7.112, 7.879, 19.035], [4.19, 1.253, 14.077], [9.107, 3.458, 18.274], [0.506, 8.206, 18.926], [3.958, 10.245, 18.572], [9.153, 4.402, 22.753], [9.113, 7.491, 19.317], [7.214, 2.25, 18.808], [5.654, 9.654, 22.752], [0.312, 1.262, 18.318], [0.666, 6.488, 15.687], [3.904, 3.108, 22.381], [4.065, 1.765, 17.428], [8.057, 6.36, 14.491], [0.513, 4.631, 18.394], [0.101, 9.694, 17.68], [7.358, 7.955, 17.127], [9.342, 8.675, 13.25], [5.857, 7.969, 12.797], [7.154, 7.632, 11.305], [1.809, 0.229, 15.535], [6.432, 1.519, 11.818], [3.987, 5.236, 15.552], [10.049, 1.406, 16.382], [6.236, 10.446, 15.614], [5.126, 3.775, 15.04], [2.161, 5.536, 14.449], [4.173, 10.366, 12.739], [6.578, 3.856, 13.666]]}, "structure_after_r2SCAN": {"cell_angstrom": [10.5, 10.5, 28.0], "elements": "O O O O O Si O Si O O O O Si O Si O Si O Si O O O O Si O Si Si Si O Si O O O Si O Si Si O Si Si O O Si O O Si O Si O O O O O O O Si Si O O O O Si O O O O O O Si O O Si O O O O Hf O Hf Hf Hf Hf O O O O O O O Hf O O O O O O Hf O Hf Hf O O O O O O Hf O O O O Hf O Hf O O O Hf O Hf O O O O Hf O O O O O Hf Hf Hf O O Hf Hf O O Hf O Hf Hf Hf O Mg Sc O O Mg Mg O O Mg Mg O O O O Sc Mg", "tags": "11101000101010011001111111101001000111111101001000110011101000000100001011211122222121222121112122121111212211212121222222112212221211111211211211111111111111111", "positions_angstrom": [[5.053, 0.642, 10.747], [2.31, 7.706, 9.81], [6.751, 5.536, 12.111], [7.817, 4.798, 7.961], [1.123, 4.068, 12.123], [1.522, 1.25, 6.21], [5.402, 3.393, 7.704], [4.64, 0.647, 6.341], [2.131, 9.424, 11.911], [2.52, 8.545, 5.39], [4.219, 4.494, 9.778], [1.077, 5.396, 6.691], [4.853, 10.404, 9.347], [9.558, 6.74, 7.922], [8.636, 4.002, 6.804], [9.252, 1.113, 8.938], [2.643, 7.911, 11.376], [3.071, 0.876, 6.096], [10.462, 2.067, 8.563], [8.397, 9.252, 9.264], [3.638, 4.838, 12.308], [7.308, 6.871, 9.053], [5.807, 9.058, 9.446], [2.104, 5.238, 12.699], [8.206, 0.545, 11.311], [2.5, 9.376, 15.095], [7.198, 8.3, 9.728], [1.106, 8.886, 6.107], [9.035, 6.558, 13.032], [4.436, 5.568, 5.709], [0.708, 10.421, 5.647], [0.576, 2.757, 9.898], [4.964, 9.688, 5.707], [10.241, 6.297, 6.502], [1.336, 2.779, 5.604], [0.697, 10.25, 11.958], [4.198, 3.711, 11.217], [-0.171, 9.568, 13.11], [6.85, 0.141, 14.221], [9.031, 0.01, 10.074], [6.823, 1.758, 13.949], [9.01, 5.595, 10.456], [2.011, 4.146, 6.237], [0.975, 1.343, 12.121], [1.316, 8.785, 7.734], [4.153, 4.334, 8.188], [2.999, 2.608, 11.059], [5.995, 3.208, 6.179], [0.04, 7.7, 5.724], [4.352, 5.691, 7.329], [1.813, 6.728, 12.115], [4.201, 8.075, 11.632], [7.597, 3.036, 6.074], [9.241, 5.176, 5.835], [3.236, 10.08, 9.374], [1.402, 2.681, 11.292], [8.145, 6.211, 11.736], [9.753, 3.099, 7.545], [1.341, 8.225, 15.226], [5.626, 4.54, 5.315], [3.855, 8.33, 7.629], [4.02, 8.399, 5.999], [4.667, 7.1, 5.263], [5.421, 1.825, 5.575], [1.115, 1.322, 7.755], [10.503, 9.984, 10.547], [2.792, 3.655, 7.59], [5.012, 0.698, 7.925], [2.661, 8.774, 8.651], [3.067, 4.83, 5.195], [5.574, 3.138, 11.772], [8.626, 5.834, 8.89], [6.159, 7.467, 14.258], [6.823, 2.233, 16.588], [1.814, 1.921, 22.49], [1.153, 2.922, 18.123], [3.493, 6.64, 18.162], [7.641, 4.53, 14.856], [7.063, 8.318, 22.063], [1.812, 5.732, 20.967], [0.063, 8.32, 22.065], [0.063, 3.068, 22.065], [7.063, 6.845, 20.675], [5.307, 3.246, 18.801], [0.062, 9.57, 20.48], [9.322, 7.766, 15.18], [0.064, 1.597, 20.675], [5.314, 7.174, 22.489], [0.064, 4.32, 20.482], [5.195, 8.329, 15.766], [8.811, 9.612, 22.436], [3.714, 8.888, 14.141], [3.372, 4.662, 17.28], [3.878, 6.876, 16.2], [8.812, 1.921, 22.488], [5.39, 6.166, 18.898], [3.564, 8.318, 22.066], [7.062, 1.596, 20.674], [4.938, 1.885, 15.416], [5.312, 5.732, 20.967], [5.006, 8.548, 18.048], [1.837, 0.496, 18.857], [5.411, 0.581, 18.904], [0.419, 6.643, 17.223], [1.812, 7.172, 22.491], [8.304, 10.037, 14.481], [5.312, 0.483, 20.964], [8.813, 7.172, 22.49], [8.742, 0.915, 18.89], [2.262, 8.259, 18.537], [3.561, 4.318, 20.484], [3.362, 3.149, 18.441], [7.062, 9.569, 20.479], [10.181, 9.824, 15.264], [3.561, 9.568, 20.482], [3.408, 9.593, 16.416], [1.81, 9.613, 22.439], [1.812, 0.483, 20.965], [0.063, 6.846, 20.676], [8.813, 0.484, 20.964], [5.313, 1.922, 22.49], [5.312, 4.364, 22.441], [-0.333, 4.578, 15.986], [1.819, 5.632, 18.966], [7.063, 3.068, 22.065], [3.563, 1.596, 20.676], [6.196, 9.939, 12.9], [3.562, 6.845, 20.679], [7.06, 4.319, 20.482], [1.81, 4.363, 22.442], [8.585, 3.195, 15.94], [8.813, 5.733, 20.966], [6.776, 7.615, 18.595], [4.064, 1.12, 13.844], [8.717, 3.491, 17.943], [0.223, 8.095, 18.584], [3.658, 10.164, 18.287], [8.812, 4.362, 22.438], [8.814, 7.233, 18.893], [6.943, 2.28, 18.558], [5.313, 9.614, 22.438], [0.008, 1.203, 18.004], [0.309, 6.45, 15.279], [3.563, 3.068, 22.066], [3.744, 1.678, 17.108], [7.677, 6.522, 15.077], [0.165, 4.623, 18.032], [-0.105, 9.64, 17.372], [6.875, 7.303, 16.687], [8.624, 8.584, 13.062], [5.765, 7.388, 12.416], [7.569, 7.857, 11.361], [1.511, 0.138, 14.907], [6.549, 1.398, 11.756], [3.632, 5.089, 15.398], [9.792, 1.401, 16.108], [5.908, 10.333, 15.532], [4.847, 3.739, 14.814], [1.935, 5.41, 14.309], [4.179, 10.205, 12.536], [6.287, 4.021, 13.453]]}, "run_times": ["melt and quench of 2 cells with the learned potential PET-MAD, 64 runs (161 atoms): 1,972 to 5,791 s each on 4 vCPUs (AMD EPYC, Intel Xeon).", "r²SCAN relaxation, 128 runs (161 atoms): 85 to 767 s each on 16 vCPUs (AMD EPYC, Intel Xeon).", "HSE06 single point, 4 runs (161 atoms): 411 to 1,130 s each on 16 vCPUs (AMD EPYC, Intel Xeon)."]}